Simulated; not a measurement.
{"formula": "TiSnF6", "space_group": "P2/c", "property": "Mössbauer parameters", "of": {"nucleus": "119Sn"}, "method": {"name": "r²SCAN+rVV10", "program": "dft", "known_error": "In our tests its isomer shifts missed 27 measured ones by 0.12 mm/s on average, and its splittings were typically a quarter off, and too large for tin(II)."}, "notes": ["The parameters are for atoms at rest. Velocities are for the γ ray of 23.87 keV. The splitting has the sign of eQVzz, for the excited level's tabulated quadrupole moment Q of −132 mb (Stone, IAEA, INDC(NDS)-0833, 2021).", "The isomer shift is against CaSnO₃ or SnO₂, from the density at the nucleus by a straight line that is fitted to the measured shifts of 27 sites. How well it ranks similar crystals hasn't been tested.", "Spin–orbit coupling is left out, which can move the gradients at and beside Sn. In our tests it moved some heavy elements' by next to nothing, and Bi's in Bi₂Se₃ by over half.", "The remaining notes are on the crystal's structure and ground state.", "The gap of a halide in r²SCAN+rVV10 is typically 25 to 35% too narrow, by our tests."], "caution": "The crystal's structure or ground state is in some doubt; see the notes after the results.", "values": {"sites": {"Sn": {"isomer_shift_mm_per_s": 3.85, "quadrupole_splitting_mm_per_s": 1.36, "Vzz_1e21_V_per_m2": -15.9, "asymmetry": 0.45, "Vzz_axis": "along b"}}}, "structure": {"cell": {"a": 6.61, "b": 5.422, "c": 9.391, "beta": 133.08}, "sites": [["Ti", "2e", 0, 0.0433, 0.25], ["Sn", "2f", 0.5, 0.3472, 0.25], ["F", "4g", 0.1638, 0.2719, 0.4401], ["F", "4g", 0.1715, 0.2149, 0.938], ["F", "4g", 0.3102, 0.0434, 0.2719]], "relaxed_in": "r²SCAN+rVV10", "starting_structure": "a guess, made by putting other elements into another crystal's structure, and relaxing or resizing it with learned potentials"}, "ground_state": {"method": "r²SCAN+rVV10", "program": "dft", "energy_above_hull_meV_per_atom": 31, "magnetic_order": "none"}, "notes_on_the_results": {"notes": ["By Löwdin's projections, Sn's valence shell holds 1.84 s and 0.94 p electrons, of which the p orbital along the axis of Vzz holds 0.43 electrons, and the two across it 0.25 each on average. These counts move charge from anions to cations, so they compare only between sites with like neighbours, and to about 0.03 electron. In our tests an imbalance of under 0.2 electron followed the gradient poorly. In a few test crystals an s electron was worth about +3.6 mm/s of shift, and a p electron −0.4.", "The remaining notes are on the crystal's structure and ground state.", "The crystal lies 31 meV per atom above another structure of this formula, one from our own calculations in space group P-1."]}, "run_times": {"this_property": ["r²SCAN+rVV10 single point with electric field gradients (16 atoms, 160 k-points): 11 s on 16 vCPUs (Intel Xeon).", "r²SCAN+rVV10 single point (16 atoms, 160 k-points): 12 s on 16 vCPUs (Intel Xeon).", "Together these used 6.1 vCPU-minutes."]}}